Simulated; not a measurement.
{"formula": "V11FeB8", "space_group": "P2/m", "property": "Bader charges", "method": {"name": "r²SCAN, with Bader's analysis of the density", "program": "our DFT code", "known_error": "In our tests on over 100 crystals, our DFT code's and VASP's mean charges of an element differed by 0.01 e in the median, and by about 0.3 e at most, in perchlorates, where our DFT code's match a calculation with all the electrons."}, "notes": ["Sites are numbered by element in the order of the structure's list, and are given only where an element's atoms differ by 0.05 e or more.", "A Bader charge is not an oxidation state: in a salt it's usually smaller, and in an alloy it also counts how the atoms share the space.", "Our own script averages the atoms' charges, and gives any maximum of the density on a bond between two like atoms of a non-metal or metalloid to those atoms.", "Electrons between the atoms, as in an electride, count as an atom's unless the density has a maximum there.", "The remaining notes are on the crystal's structure and ground state.", "r²SCAN puts the magnetic metals Cr, Fe and Co too low in energy beside many of their compounds, so one that has been made can seem unstable, most of all where that element is among its competing phases.", "r²SCAN can give a metal moments that are too large, or that the real one lacks, and can choose the wrong order."], "caution": "The crystal's structure or ground state is in some doubt; see the notes after the results.", "structure": {"cell": {"a": 5.679, "b": 3.006, "c": 11.341, "beta": 90.02}, "sites": [["V", "1a", 0, 0, 0], ["V", "2m", 0.4996, 0, 0.749], ["V", "2n", 0.1779, 0.5, 0.3407], ["V", "2n", 0.1781, 0.5, 0.8382], ["V", "2n", 0.3217, 0.5, 0.0897], ["V", "2n", 0.3209, 0.5, 0.5879], ["Fe", "1c", 0, 0, 0.5], ["B", "2m", 0.1107, 0, 0.6927], ["B", "2m", 0.1114, 0, 0.1961], ["B", "2m", 0.3899, 0, 0.4445], ["B", "2m", 0.3888, 0, 0.9443]], "relaxed_in": "r²SCAN", "starting_structure": "a calculated one from the Materials Project"}, "values": {"mean_charges_e": {"V": 0.94, "Fe": -0.1, "B": -1.28}, "charges_of_unlike_sites_e": {"V1": 0.68, "V2": 0.7, "V3": 1.08, "V4": 0.98, "V5": 0.98, "V6": 1.08, "B1": -1.23, "B2": -1.33, "B3": -1.24, "B4": -1.32}, "mean_basin_volumes_Å3": {"V": 9.3, "Fe": 11.4, "B": 9.9}}, "ground_state": {"method": "r²SCAN", "program": "our DFT code", "energy_above_hull_meV_per_atom": 18, "magnetic_order": "ferromagnetic", "kind_of_order_is_decided_in_this_method": false}, "notes_on_the_results": {"notes": ["The remaining notes are on the crystal's structure and ground state.", "The magnetic order is undecided, since the lowest states are too close to rank with confidence.", "A non-collinear magnetic order, of which none was calculated, is likely to be lower."]}, "run_times": {"this_property": ["Our DFT code, r²SCAN single point with Bader charges (20 atoms, 512 k-points, spin-polarised): 89 s on 16 vCPUs (AMD EPYC)."]}}